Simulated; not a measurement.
{"material": "amorphous SiO₂/largely crystalline HfO₂ with an oxide layer of 75% Na and 25% Sn", "family": "dipole layers between amorphous silica and largely crystalline hafnia", "design": {"dopant": "Sn", "codopant": "Na", "share": 75}, "added_cations_1e14_per_cm2": {"Na": 5.44, "Sn": 1.81}, "method": "Learned potentials made this structure. NEP89 quenched the two films, and PET-MAD relaxed them, and then, with every mass set to 25 u, melted the middle of the stack at 5000 K, held it at 3200 K for 4.5 ps, cooled it to 1400 K in 9 ps and then to 100 K, and relaxed it. r²SCAN at 500 eV (PAW, Γ point, dipole correction) then relaxed it for up to 12 steps, towards 0.12 eV/Å. Atoms tagged 0 stayed where the potentials put them, and those tagged 2 moved as one body. The undoped stacks' and crystalline oxides' values were calculated beforehand in the DFT code, with the same PAW files. A threshold shift is the vacuum step of a blank, which is the same stack with a layer of HfO₂, less this stack's.", "check_against_measurements": "This method missed its check: for six elements, differences between mean shifts were 0.32 V off, where 0.25 was allowed and predicting no change gives 0.44. That supports a large change's direction, and not its size. The other quantities are unchecked. No measured shift was compared for Na. No measured shift was compared for Sn.", "limits": "There is no silicon channel, gate metal or fixed charge, and the layer was put at the interface by hand. The potentials have no explicit long-range electrostatics. PET-MAD's energies favour large dipoles more than r²SCAN's do, so it probably exaggerates differences between layers. The slab's free faces can set its gap. The melt's height is fixed by an assumed volume for each oxide, which the added thickness mostly repeats.", "note": "This is one small glass. Its step scatters from glass to glass by 0.6 to 1.2 V, depending on the layer, so only the mean of many is a prediction. A state's shares are as the DFT code divides it among the atoms, and another division would give other shares.", "zero_of_the_shifts": "The blank only adds HfO₂ to HfO₂, which should shift nothing, yet its vacuum step lies 0.26 ± 0.05 V from that of the stack with no layer, for an unknown cause. So the zero of these shifts is unsure by about that much, and those from the blank were mostly more negative than the measured ones.", "threshold_shift_of_all_cells_V": {"mean": -1.238, "standard_error": 0.077, "cells": 121, "mean_from_the_stack_with_no_layer": -0.966}, "r2SCAN": {"vacuum_step_hafnia_less_silica_eV": 1.074, "slab_gap_eV": 2.756, "highest_filled_state_shares": {"Si": 0.0, "O": 0.94, "Hf": 0.06, "Sn": 0.0, "Na": 0.0}, "lowest_empty_state_shares": {"Si": 0.17, "O": 0.65, "Hf": 0.02, "Sn": 0.05, "Na": 0.1}, "threshold_shift_V": -2.234, "largest_force_left_eV_per_angstrom": 0.051, "dopants": {"Na": {"effective_coordination_number": 3.81, "oxygen_bond_angstrom": 2.37, "share_of_its_oxygens_on_Si": 0.22, "share_of_its_oxygens_on_Hf": 0.78}, "Sn": {"effective_coordination_number": 5.43, "oxygen_bond_angstrom": 2.071, "share_of_its_oxygens_on_Si": 0.18, "share_of_its_oxygens_on_Hf": 0.82}}, "Si_O_Si_bridges": 48, "oxygens_on_one_Si": 1, "O_O_bonds": 0}, "structure_from_the_learned_potentials": {"cell_angstrom": [10.5, 10.5, 29.0], "elements": "Si Si O O Si O Si O Si Si O O O O O O Si O O Si O O Si O O O O O Si O O O O Si O O Si Si O O Si O Si Si O O Si Si O O O O O O Si O O O O O O O Si O O Si O Si Si O O Si O O O O O O Hf O Hf O O O Hf O O O O O O O Hf O O Hf O O O Hf O Hf Hf Hf Hf O Hf O Hf Hf O Hf O O O O O Hf O O Hf Hf O O Hf Hf O O O O O O O O O Hf Hf O O O Hf O Hf Hf Sn O Na O Na Na Na O Sn Na O Na O O O", "tags": "010100001110000111011110010011111110011000011100010101100011100111101110222111122111211111221222111121221221211221212112212121111211122211211112111111111111111", "positions_angstrom": [[4.026, 0.804, 6.334], [8.137, 3.81, 11.946], [7.85, 9.579, 5.488], [7.678, 6.749, 10.159], [6.425, 9.243, 6.245], [7.815, 1.216, 8.701], [9.622, 6.257, 6.163], [5.628, 2.714, 8.981], [4.793, 7.913, 11.226], [2.839, 2.463, 10.939], [1.306, 5.499, 11.905], [0.784, 2.546, 5.643], [5.471, 4.987, 5.694], [0.204, 5.222, 5.462], [9.85, 6.064, 7.781], [5.346, 7.769, 9.679], [6.951, 2.149, 9.702], [1.863, 9.936, 9.767], [6.724, 6.075, 7.755], [6.338, 6.513, 9.262], [10.437, 4.385, 9.934], [3.691, 3.765, 10.49], [0.499, 4.157, 11.441], [9.876, 7.841, 5.816], [8.093, 5.905, 5.653], [4.605, 9.39, 11.864], [2.8, 4.302, 5.582], [1.184, 4.244, 7.655], [7.489, 6.828, 11.776], [6.37, 1.218, 10.888], [1.586, 6.258, 9.374], [2.282, 1.935, 9.521], [7.438, 2.653, 12.86], [4.722, 4.03, 9.269], [5.612, 5.213, 9.886], [3.598, 0.368, 7.867], [8.024, 10.09, 8.611], [1.886, 6.681, 10.92], [5.966, 7.247, 12.168], [4.524, 2.376, 6.178], [1.084, 0.961, 5.946], [5.212, 10.276, 5.861], [9.383, 9.387, 6.057], [8.774, 9.556, 11.597], [9.714, 3.778, 12.337], [3.667, 1.47, 11.874], [1.238, 4.073, 6.043], [2.177, 0.593, 8.656], [4.113, 4.438, 7.834], [5.557, 0.854, 13.388], [6.049, 7.687, 5.847], [3.424, 7.027, 11.288], [2.629, 0.649, 5.465], [8.142, 9.501, 10.111], [6.791, 1.201, 12.432], [6.734, 9.429, 7.847], [9.28, 9.691, 7.662], [1.032, 0.646, 7.534], [7.828, 3.342, 10.407], [1.526, 2.952, 11.757], [1.018, 7.975, 11.282], [10.432, 10.447, 5.364], [4.257, 4.004, 6.277], [8.0, 0.111, 12.563], [7.704, 5.322, 12.329], [1.272, 9.571, 11.245], [10.266, 10.144, 11.452], [0.467, 5.274, 8.675], [3.839, 0.078, 12.775], [8.508, 8.049, 12.311], [2.233, 10.027, 12.452], [6.55, 6.152, 6.16], [5.462, 9.753, 22.824], [7.928, 8.334, 21.481], [2.912, 9.877, 22.937], [3.738, 1.165, 17.266], [0.107, 9.188, 14.31], [0.142, 1.176, 20.876], [2.699, 3.015, 17.513], [10.435, 9.904, 22.98], [9.764, 1.33, 22.627], [9.31, 3.001, 18.855], [0.139, 8.178, 20.875], [3.104, 6.432, 15.376], [9.531, 4.668, 22.494], [9.254, 8.387, 16.896], [0.18, 4.764, 20.819], [6.54, 4.968, 17.239], [4.123, 6.529, 18.859], [9.313, 6.531, 18.715], [3.024, 6.534, 22.865], [7.952, 4.482, 21.31], [5.169, 1.214, 18.862], [0.528, 2.993, 22.774], [8.397, 6.36, 22.955], [6.684, 9.938, 21.254], [3.927, 8.435, 17.148], [8.802, 1.304, 17.048], [5.396, 4.804, 20.9], [2.742, 6.486, 17.283], [5.492, 1.278, 21.018], [5.249, 8.174, 18.764], [4.167, 8.216, 22.375], [1.857, 2.989, 21.248], [7.803, 9.976, 17.392], [2.68, 8.243, 20.961], [1.568, 9.94, 21.331], [1.315, 6.486, 19.105], [4.219, 1.03, 22.628], [10.354, 1.274, 18.657], [6.57, 2.694, 15.628], [9.589, 8.009, 22.532], [0.337, 6.42, 22.836], [5.419, 8.275, 20.79], [2.757, 4.781, 21.02], [6.705, 8.125, 17.35], [5.745, 1.72, 23.636], [5.266, 4.74, 18.858], [1.235, 1.092, 17.168], [8.614, 2.94, 23.336], [6.893, 6.308, 21.437], [10.477, 4.726, 18.63], [8.003, 0.85, 21.906], [6.488, 2.85, 18.769], [4.286, 4.917, 22.529], [8.962, 8.422, 14.892], [6.664, 10.111, 19.228], [3.992, 2.909, 19.125], [3.881, 4.651, 17.343], [3.443, 2.994, 22.698], [1.331, 9.934, 19.267], [6.645, 6.45, 19.381], [1.43, 8.299, 17.193], [5.516, 6.746, 22.812], [2.697, 1.125, 21.106], [1.65, 6.444, 21.267], [7.778, 3.143, 17.296], [4.07, 9.963, 19.177], [5.975, 4.273, 23.316], [6.015, 0.502, 16.996], [2.644, 9.944, 17.744], [7.98, 6.683, 15.192], [0.006, 8.217, 18.634], [6.804, 2.787, 22.396], [4.936, 1.472, 15.47], [9.092, 4.675, 17.0], [8.432, 1.372, 14.769], [7.681, 9.818, 15.29], [5.13, 4.737, 15.442], [2.084, 8.211, 14.509], [1.358, 0.551, 14.78], [9.334, 9.982, 18.842], [7.922, 6.436, 17.217], [2.074, 4.613, 14.665], [3.444, 2.838, 15.372], [5.455, 8.488, 15.401], [1.375, 4.668, 17.119], [3.663, 10.458, 14.442], [1.335, 2.938, 19.147]]}, "structure_after_r2SCAN": {"cell_angstrom": [10.5, 10.5, 29.0], "elements": "Si Si O O Si O Si O Si Si O O O O O O Si O O Si O O Si O O O O O Si O O O O Si O O Si Si O O Si O Si Si O O Si Si O O O O O O Si O O O O O O O Si O O Si O Si Si O O Si O O O O O O Hf O Hf O O O Hf O O O O O O O Hf O O Hf O O O Hf O Hf Hf Hf Hf O Hf O Hf Hf O Hf O O O O O Hf O O Hf Hf O O Hf Hf O O O O O O O O O Hf Hf O O O Hf O Hf Hf Sn O Na O Na Na Na O Sn Na O Na O O O", "tags": "010100001110000111011110010011111110011000011100010101100011100111101110222111122111211111221222111121221221211221212112212121111211122211211112111111111111111", "positions_angstrom": [[4.026, 0.804, 6.334], [8.069, 3.764, 11.951], [7.85, 9.579, 5.488], [7.654, 6.72, 10.138], [6.425, 9.243, 6.245], [7.815, 1.216, 8.701], [9.622, 6.257, 6.163], [5.628, 2.714, 8.981], [4.736, 7.863, 11.148], [2.792, 2.458, 10.916], [1.218, 5.486, 11.875], [0.784, 2.546, 5.643], [5.471, 4.987, 5.694], [0.204, 5.222, 5.462], [9.85, 6.064, 7.781], [5.295, 7.724, 9.606], [6.936, 2.129, 9.698], [1.846, 9.914, 9.721], [6.724, 6.075, 7.755], [6.316, 6.487, 9.253], [10.397, 4.375, 9.902], [3.654, 3.756, 10.471], [0.429, 4.137, 11.418], [9.876, 7.841, 5.816], [8.093, 5.905, 5.653], [4.482, 9.351, 11.681], [2.8, 4.302, 5.582], [1.184, 4.244, 7.655], [7.434, 6.788, 11.75], [6.333, 1.163, 10.83], [1.58, 6.247, 9.359], [2.239, 1.951, 9.485], [7.338, 2.602, 12.823], [4.708, 4.013, 9.275], [5.599, 5.19, 9.887], [3.598, 0.368, 7.867], [8.024, 10.09, 8.611], [1.854, 6.649, 10.916], [5.915, 7.242, 12.106], [4.524, 2.376, 6.178], [1.084, 0.961, 5.946], [5.212, 10.276, 5.861], [9.383, 9.387, 6.057], [8.742, 9.518, 11.589], [9.654, 3.738, 12.315], [3.621, 1.44, 11.8], [1.238, 4.073, 6.043], [2.177, 0.593, 8.656], [4.113, 4.438, 7.834], [5.443, 0.722, 13.242], [6.049, 7.687, 5.847], [3.403, 6.932, 11.253], [2.629, 0.649, 5.465], [8.103, 9.468, 10.093], [6.713, 1.144, 12.382], [6.734, 9.429, 7.847], [9.28, 9.691, 7.662], [1.032, 0.646, 7.534], [7.806, 3.316, 10.399], [1.472, 2.944, 11.723], [1.01, 7.961, 11.251], [10.432, 10.447, 5.364], [4.257, 4.004, 6.277], [7.954, 0.091, 12.518], [7.632, 5.281, 12.289], [1.221, 9.56, 11.193], [10.213, 10.124, 11.353], [0.467, 5.274, 8.675], [3.801, 0.014, 12.67], [8.453, 8.0, 12.262], [2.155, 10.067, 12.382], [6.55, 6.152, 6.16], [5.136, 9.422, 22.618], [7.601, 8.003, 21.275], [2.586, 9.545, 22.731], [3.455, 0.875, 17.085], [-0.117, 9.11, 14.097], [-0.173, 0.864, 20.672], [2.375, 2.687, 17.354], [10.109, 9.573, 22.774], [9.437, 0.999, 22.421], [8.993, 2.701, 18.683], [-0.185, 7.842, 20.665], [2.73, 6.102, 15.181], [9.204, 4.336, 22.288], [9.06, 8.263, 16.733], [-0.153, 4.46, 20.601], [6.219, 4.659, 16.996], [3.816, 6.226, 18.624], [9.015, 6.258, 18.438], [2.697, 6.203, 22.658], [7.625, 4.151, 21.104], [4.852, 0.906, 18.698], [0.201, 2.662, 22.567], [8.07, 6.028, 22.749], [6.357, 9.607, 21.048], [3.662, 8.15, 16.907], [8.524, 0.999, 16.903], [5.071, 4.49, 20.683], [2.419, 6.16, 17.092], [5.165, 0.946, 20.812], [4.963, 7.859, 18.538], [3.84, 7.885, 22.169], [1.53, 2.658, 21.042], [7.529, 9.684, 17.253], [2.353, 7.912, 20.755], [1.242, 9.608, 21.124], [1.001, 6.155, 18.884], [3.892, 0.699, 22.422], [10.052, 0.968, 18.475], [6.339, 2.391, 15.439], [9.262, 7.678, 22.326], [0.01, 6.088, 22.63], [5.086, 7.942, 20.57], [2.431, 4.45, 20.814], [6.461, 7.813, 17.136], [5.418, 1.389, 23.429], [4.951, 4.431, 18.646], [0.955, 0.805, 16.974], [8.288, 2.608, 23.13], [6.566, 5.977, 21.231], [10.164, 4.424, 18.426], [7.676, 0.518, 21.7], [6.15, 2.552, 18.56], [3.96, 4.586, 22.323], [8.798, 8.242, 14.774], [6.337, 9.771, 19.025], [3.656, 2.588, 18.957], [3.565, 4.313, 17.141], [3.117, 2.663, 22.492], [1.023, 9.625, 19.048], [6.333, 6.118, 19.146], [1.159, 7.972, 16.999], [5.189, 6.415, 22.605], [2.37, 0.794, 20.9], [1.324, 6.112, 21.06], [7.486, 2.829, 17.134], [3.756, 9.645, 18.972], [5.649, 3.941, 23.109], [5.737, 0.201, 16.832], [2.361, 9.631, 17.54], [7.894, 6.452, 15.008], [-0.282, 7.933, 18.449], [6.478, 2.456, 22.19], [4.706, 1.221, 15.367], [8.782, 4.348, 16.8], [8.34, 1.049, 14.69], [7.414, 9.544, 15.106], [4.757, 4.444, 15.216], [1.81, 7.978, 14.43], [1.265, 0.419, 14.57], [9.012, 9.696, 18.736], [7.609, 6.101, 16.982], [1.723, 4.251, 14.576], [3.158, 2.507, 15.155], [5.248, 8.425, 15.225], [1.054, 4.331, 16.908], [3.622, 10.219, 14.31], [1.008, 2.631, 18.946]]}, "run_times": ["melt and quench of 2 cells with the learned potential PET-MAD, 64 runs (159 atoms): 3,221 to 5,228 s each on 4 vCPUs (AMD EPYC, Intel Xeon).", "r²SCAN relaxation, 124 runs (159 atoms): 97 to 925 s each on 16 vCPUs (AMD EPYC, Intel Xeon).", "HSE06 single point, 4 runs (159 atoms): 355 to 766 s each on 16 vCPUs (AMD EPYC, Intel Xeon)."]}